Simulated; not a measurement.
{"reaction": "AlF3(PH3) → AlF3 + PH3", "what": "Loss of PH3 from trifluoro(phosphine)aluminium as a neutral molecule, in the gas", "ligands": {"PH3": "phosphine"}, "about": "Each species is calculated as one uncharged molecule in vacuum, in its lowest form found, whatever its form in a real solid, liquid or vapour. Molecules are chosen to fill series, and some have never been made.", "series": ["Loss of PH3 from MF3(PH3) as a neutral molecule, in the gas", "Loss of L from AlF3L as a neutral molecule, in the gas", "Loss of PH3 from Al(PH3)Z3 as a neutral molecule, in the gas"], "method": {"program": "The DFT code, in Gaussian basis sets, with all electrons and scalar relativity (X2C).", "structures": "Shapes, conformers and spins were searched with the learned potential OrbMol-v2. The lowest few of each spin were then relaxed in PBE0-D3(BJ), which also gave the harmonic vibrations. That used x2c-TZVPPall on C and H, and the energies' basis on other atoms.", "energies": "Single points on those structures, each with a search for lower electronic states, in x2c-TZVPPall (quadruple zeta from K on) with added diffuse functions, and with no counterpoise correction. Open shells are unrestricted, and so is a singlet where that lowers it. Each species has the spin that is lowest in ωB97M-V, which is the main method. ωB97M(2) is a double hybrid.", "CCSD(T)": "On restricted Hartree–Fock orbitals, in x2c-TZVPPall, plus MP2's change on going to x2c-QZVPPall with added diffuse functions. Hf to Hg instead have cc-pwCVTZ-PP and cc-pwCVQZ-PP, with core potentials. The valence is correlated, with any shells just under it, and the rest is frozen. It isn't extrapolated to a complete basis.", "thermal_terms": "An ideal gas at 1 bar, of rigid rotors with PBE0-D3(BJ)'s unscaled harmonic vibrations. The entropy of modes under about 100 cm⁻¹ is damped by Grimme's formula. Only one conformer counts, so entropies and free energies of floppy molecules are rough. All the methods share these terms, and the spin–orbit shift.", "charges_and_bond_orders": "Intrinsic charges and spin populations come from the DFT code's own form of intrinsic atomic orbitals, and bond orders are Wiberg–Mayer indices in similar orbitals.", "spin_orbit_coupling": "Only degenerate radicals' first-order lowering is counted, from their PBE0 orbitals, or for a free atom from the DFT code's built-in PBE atom."}, "check_against_measurements": "On 25 measured binding enthalpies of neutral ligands (mostly CO on transition metals, and amines and ethers on group 13), ωB97M-V is off by a mean of 13 kJ/mol (12%), and misses the marks that were set beforehand. Its changes between like molecules are 52% off, and 23 of the 27 clear ones have the right sign. The other methods' mean errors are PBE0-D3(BJ) 14% (a miss), r²SCAN-D4 17% (a miss), ωB97M(2) 27% (a miss), CCSD(T) 9.9% on 18. CCSD(T)'s leaves out 2 cases with a free Cu atom or opposed spins, withheld by a rule made after this check showed that such values can be far off.", "check_of_the_search": "Of 139 random reactions that were searched again, with 2.5 times the effort and other random starts, 0 of 263 species and 2 of 32 saddles came out over 4 kJ/mol lower. The largest fall in a barrier was 41 kJ/mol (13%). The reaction enthalpies moved by a mean of 0.1 kJ/mol (0.04%). That leaves out 1 whose repeat hadn't ended.", "products_less_reactants": {"enthalpy_at_298_K_kJ_per_mol": {"ωB97M-V": 79.0, "PBE0-D3(BJ)": 88.3, "r²SCAN-D4": 87.0, "ωB97M(2)": 80.3, "CCSD(T)": 78.6}, "agreement": "The 5 values agree on its sign. They span 10 kJ/mol, or 12% of ωB97M-V's.", "its_parts_kJ_per_mol": {"ωB97M-V electronic energy": 86.2, "spin–orbit shift": 0.0, "PBE0-D3(BJ) zero-point energy": -8.1, "heating to 298 K": 0.8}, "PBE0-D3(BJ)_entropy_at_298_K_J_per_mol_K": 131, "ωB97M-V_Gibbs_energy_at_1_bar_kJ_per_mol": {"298 K": 40, "500 K": 12, "700 K": -15}, "D3(BJ)_dispersion's_part_of_PBE0's_value_kJ_per_mol": 6.7}, "the_broken_bond_in_PBE0-D3(BJ)": {"ligand": "PH3", "distances_Å": {"Al–P": 2.49}, "bond_order": 0.5, "relaxed_force_constant_N_per_m": 77, "ligand's_intrinsic_charge_e": 0.33, "ligand's_Bader_charge_e": 0.08, "electronic_energy_to_part_the_unrelaxed_fragments_kJ_per_mol": 125, "their_relaxation_afterwards_kJ_per_mol": {"the rest": -22, "the ligand": -8}}, "ceilings_on_the_rate": {"method": "A rough ceiling, as no path was searched: the equilibrium constant, times the rate at which the two products would rejoin if every collision of hard spheres 5 Å across did so, and at most kT/h. A barrier to rejoining, a change of spin or the need to line up makes the real rate lower, perhaps by powers of ten. It's the forward rate alone, in the high-pressure limit, so a small molecule at a reactor's pressure can be far slower, and a surface far faster. The rates aren't checked against measurements, and an error of 10 kJ/mol changes one 8-fold at 300 °C. The methods share their entropies, whose error can be tenfold too, and isn't in the spread.", "200 °C": {"log10_of_the_rate_per_s": {"ωB97M-V": 8.2, "PBE0-D3(BJ)": 7.1, "r²SCAN-D4": 7.3, "ωB97M(2)": 8.0, "CCSD(T)": 8.2}, "spread_across_methods_in_powers_of_ten": 1.1, "in_ωB97M-V": {"set_by": "the products' parting", "ΔH_kJ_per_mol": 77, "log10_of_the_prefactor_of_exp(−ΔH/RT)_per_s": 16.6}}, "300 °C": {"log10_of_the_rate_per_s": {"ωB97M-V": 9.7, "PBE0-D3(BJ)": 8.8, "r²SCAN-D4": 8.9, "ωB97M(2)": 9.5, "CCSD(T)": 9.7}, "spread_across_methods_in_powers_of_ten": 0.9, "in_ωB97M-V": {"set_by": "the products' parting", "ΔH_kJ_per_mol": 75, "log10_of_the_prefactor_of_exp(−ΔH/RT)_per_s": 16.5}}, "400 °C": {"log10_of_the_rate_per_s": {"ωB97M-V": 10.7, "PBE0-D3(BJ)": 10.0, "r²SCAN-D4": 10.1, "ωB97M(2)": 10.6, "CCSD(T)": 10.7}, "spread_across_methods_in_powers_of_ten": 0.8, "in_ωB97M-V": {"set_by": "the products' parting", "ΔH_kJ_per_mol": 73, "log10_of_the_prefactor_of_exp(−ΔH/RT)_per_s": 16.4}}}, "species": [{"species": "AlF3(PH3)", "name": "trifluoro(phosphine)aluminium", "formula": "H3AlF3P", "spin": "singlet", "starts_relaxed": {"by the learned potential": 32, "by DFT, until clearly higher": 4}, "in_PBE0-D3(BJ)": {"bonds_to_the_centre": [{"ligand": "F", "count": 3, "distances_Å": {"Al–F": 1.652}, "bond_order": 0.61, "relaxed_force_constant_N_per_m": 437, "ligand's_intrinsic_charge_e": -0.62}, {"ligand": "PH3", "count": 1, "distances_Å": {"Al–P": 2.49}, "bond_order": 0.5, "relaxed_force_constant_N_per_m": 77, "ligand's_intrinsic_charge_e": 0.33}], "angles_degrees": {"F–Al–F": [118], "F–Al–P": [99]}, "centre's_charge_e": {"intrinsic": 1.55, "Bader": 2.54}, "dipole_moment_D": 5.7, "highest_filled_level_eV": -9.91, "orbital_gap_eV": 8.99, "zero_point_energy_kJ_per_mol": 91.2, "entropy_at_298_K_J_per_mol_K": 357, "strongest_harmonic_infrared_bands_[cm⁻¹,km/mol]": [[214, 26], [232, 35], [352, 209], [664, 55], [889, 309]], "atoms_Å": "Al 0.000 0.000 0.000; F 1.131 -1.097 -0.494; F -0.929 0.715 -1.164; F -0.678 -0.220 1.490; P 1.504 1.914 0.527; H 2.490 1.726 1.511; H 2.293 2.430 -0.515; H 0.912 3.100 0.997"}}, {"species": "AlF3", "name": "aluminium trifluoride", "formula": "AlF3", "spin": "singlet", "starts_relaxed": {"by the learned potential": 16, "by DFT, until clearly higher": 3}, "in_PBE0-D3(BJ)": {"bonds_to_the_centre": [{"ligand": "F", "count": 3, "distances_Å": {"Al–F": 1.629}, "bond_order": 0.67, "relaxed_force_constant_N_per_m": 509, "ligand's_intrinsic_charge_e": -0.6}], "angles_degrees": {"F–Al–F": [120]}, "centre's_charge_e": {"intrinsic": 1.81, "Bader": 2.57}, "dipole_moment_D": 0.0, "highest_filled_level_eV": -11.77, "orbital_gap_eV": 10.07, "zero_point_energy_kJ_per_mol": 20.3, "entropy_at_298_K_J_per_mol_K": 278, "strongest_harmonic_infrared_bands_[cm⁻¹,km/mol]": [[246, 67], [298, 140], [957, 382]], "atoms_Å": "Al 0.000 0.000 0.000; F 0.322 0.973 -1.266; F 1.155 -0.307 1.106; F -1.477 -0.667 0.160"}}, {"species": "PH3", "name": "phosphine", "formula": "H3P", "smiles": "P", "spin": "singlet"}], "run_times": ["search over shapes, conformers and spins, with the learned potential OrbMol-v2, 3 runs (4 to 8 atoms): 8 to 24 s each on 4 vCPUs (AMD EPYC).", "PBE0-D3(BJ) relaxations and vibrations, in the DFT code, 3 runs (4 to 8 atoms): 8 to 224 s each on 4 vCPUs (AMD EPYC).", "single points in four functionals, with PBE0's charges and bond orders, in the DFT code, 3 runs (4 to 8 atoms): 8 to 51 s each on 4 vCPUs (AMD EPYC).", "CCSD(T) in a triple-zeta basis, and MP2 in a quadruple-zeta one, in the DFT code (8 atoms): 30 s on 8 vCPUs (AMD EPYC).", "CCSD(T) in a triple-zeta basis, and MP2 in a quadruple-zeta one, in the DFT code, 2 runs (4 atoms): 4 to 7 s each on 4 vCPUs (AMD EPYC).", "PBE0-D3(BJ) single points of the two unrelaxed fragments, in the DFT code (4 atoms): 7 s on 4 vCPUs (AMD EPYC)."]}